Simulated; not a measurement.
{"formula": "La2Mn2Fe15", "space_group": "R-3m", "property": "magnetocrystalline anisotropy and orbital moments", "method": {"name": "r²SCAN with spin–orbit coupling, in the projected form, by second variation, summed by tetrahedra, without the spins' canting", "program": "dft", "known_error": "On 20 ferromagnetic metals in our tests, given their measured structures and orders, it had the measured easy direction for 16 and the anisotropy constant within a factor of two for 10, but another order can reverse its sign. r²SCAN has no unique form for spins that can tilt. On 60 random magnets with small cells, in the DFT code but with smearing, older PAW data and coarser k-meshes, the spin–orbit part in its multicollinear form, which we trust less, differed from the projected form's by a median of 21%, and had the other sign for 6."}, "notes": ["These values belong to the calculated collinear order, which may well not be the real one, and another order would have others.", "The anisotropy field is 2K/M, the magnetic hardness is √(K/μ₀M²), and the bound on the energy product is for a coercivity as large as that field.", "The anisotropy is for 0 K, and includes the dipolar energy. We haven't tested the orbital moments against measurements.", "An element's sites are numbered as they come in the structure.", "The remaining notes are on the crystal's structure and ground state.", "r²SCAN puts the magnetic metals Cr, Fe and Co too low in energy beside many of their compounds, so one that has been made can seem unstable, most of all where that element is among its competing phases.", "r²SCAN can give a metal moments that are too large, or that the real one lacks, and can choose the wrong order."], "caution": "Some of these results are doubtful; see the notes after them.", "structure": {"cell": {"a": 8.7, "c": 12.694}, "sites": [["La", "6c", 0, 0, 0.3414], ["Mn", "6c", 0, 0, 0.1002], ["Fe", "9d", 0.5, 0, 0.5], ["Fe", "18f", 0.2855, 0, 0], ["Fe", "18h", 0.1656, 0.8344, 0.1761]], "relaxed_in": "r²SCAN", "starting_structure": "a guess, made by putting other elements into a known structure and scaling its cell"}, "values": {"anisotropy_constant_MJ_per_m3": 0.13, "anisotropy_energy_meV_per_magnetic_atom": 0.013, "easy_axis": "c", "direction_is_clear_of_the_k_point_error": true, "anisotropy_field_T": 0.17, "magnetic_hardness_parameter": 0.21, "bound_on_the_energy_product_kJ_per_m3": 230, "spin_magnetisation_T": 1.89, "orbital_moments_μB": {"spins along c": {"La": -0.018, "Mn": 0.005, "Fe1": 0.037, "Fe2": 0.035, "Fe3": 0.048}, "spins along a": {"La": -0.017, "Mn": -0.004, "Fe1": 0.037, "Fe2": 0.043, "Fe3": 0.042}}}, "ground_state": {"method": "r²SCAN", "program": "dft", "energy_above_hull_meV_per_atom": 112, "magnetic_order": "ferromagnetic"}, "notes_on_the_results": {"notes": ["Spin–orbit coupling is added to the collinear state by second variation. In r²SCAN the spin moments within atomic spheres are La −0.33, Mn 3.44, Fe1 2.63, Fe2 2.82, Fe3 2.83 μB. The magnetic atoms are taken to be those of Mn, Fe1, Fe2 and Fe3.", "The easy axis is c. Spins at right angles to it, along a, cost 0.0129 meV per magnetic atom more, so K = 0.126 MJ/m³, to within about 0.031 from the k-points and how they are summed.", "In meV per magnetic atom, the energy along a less that along c is made of +0.0025 from spin–orbit coupling in second variation with smearing, +0.0063 from removing the smearing and +0.0040 from the dipolar fields between the atoms (without a sample's shape). Half the change in each element's spin–orbit energy is La +0.0079, Mn +0.0168, Fe −0.0213. That splits what two elements cause together equally between them, and would add up to the first part if second order were exact. The shares leave out what removing the smearing adds, so they are at best a rough guide to which element causes the anisotropy.", "Orbital moments are means over a site's atoms, projected on orthogonalised (Löwdin) atomic orbitals, in second variation, and positive where parallel to the atom's spin.", "The elements' parts nearly cancel, so second variation may be far off a self-consistent result.", "The dipolar part is summed over the spin density of the run without spin–orbit coupling. It leaves out each atom's field on itself, taking an atom to be all the points that lie nearest to it. With touching spheres as the atoms, it would be +0.0042 meV per magnetic atom, in place of +0.0040.", "In its projected form, r²SCAN sees the spin density only along the direction that is being tested, so a tilt of the spins away from that direction has no exchange field. Symmetry lets the spins cant when they lie along some of these directions. The projected form leaves out the energy of that canting, which can exceed the whole anisotropy, and reverse its sign.", "The finest k-mesh has 1,400 points. The directions' energies are summed on it by tetrahedra, which have no smearing but converge more slowly with the k-mesh. The density, the spin and orbital moments and the elements' shares have a Gaussian smearing of 0.1 eV. The PAW data and the cutoff, of 561 eV, are the defaults of the DFT code."]}, "run_times": {"this_property": ["r²SCAN single point (19 atoms, 175 k-points, spin-polarised): 31 s on 8 vCPUs (Intel Xeon).", "NumPy and SciPy, dipolar sum over the spin density: 8 s on 8 vCPUs (Intel Xeon).", "r²SCAN single point with force-theorem magnetic anisotropy, continued from the converged state (19 atoms, 175 k-points, 1,400-point k-mesh for the non-self-consistent bands, spin-polarised): 7.2 min on 8 vCPUs (Intel Xeon).", "Together these used 63 vCPU-minutes."]}}